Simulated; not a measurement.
{"formula": "CaCrIn5", "space_group": "P4/mmm", "property": "magnetocrystalline anisotropy and orbital moments", "method": {"name": "r²SCAN with spin–orbit coupling, in the projected form, by second variation, summed by tetrahedra", "program": "dft", "known_error": "On 20 ferromagnetic metals in our tests, given their measured structures and orders, it had the measured easy direction for 16 and the anisotropy constant within a factor of two for 10, but another order can reverse its sign. r²SCAN has no unique form for spins that can tilt. On 60 random magnets with small cells, in the DFT code but with smearing, older PAW data and coarser k-meshes, the spin–orbit part in its multicollinear form, which we trust less, differed from the projected form's by a median of 21%, and had the other sign for 6. In the projected form, second variation came within 10% of self-consistent runs for 56 of the 58 of those that had both."}, "notes": ["The anisotropy field is 2K/M, the magnetic hardness is √(K/μ₀M²), and the bound on the energy product is for a coercivity as large as that field.", "The anisotropy is for 0 K, and includes the dipolar energy. We haven't tested the orbital moments against measurements.", "An element's sites are numbered as they come in the structure.", "The remaining notes are on the crystal's structure and ground state.", "r²SCAN can give a metal moments that are too large, or that the real one lacks, and can choose the wrong order."], "structure": {"cell": {"a": 4.769, "c": 7.553}, "sites": [["Ca", "1a", 0, 0, 0], ["Cr", "1b", 0, 0, 0.5], ["In", "1c", 0.5, 0.5, 0], ["In", "4i", 0, 0.5, 0.2962]], "relaxed_in": "r²SCAN", "starting_structure": "a calculated one from the Alexandria database"}, "values": {"anisotropy_constant_MJ_per_m3": 0.36, "anisotropy_energy_meV_per_magnetic_atom": 0.39, "easy_axis": "c", "direction_is_clear_of_the_k_point_error": true, "anisotropy_field_T": 3.7, "magnetic_hardness_parameter": 2.75, "bound_on_the_energy_product_kJ_per_m3": 12, "spin_magnetisation_T": 0.25, "orbital_moments_μB": {"spins along c": {"Cr": -0.036, "In2": -0.005}, "spins along a": {"Cr": -0.031, "In2": -0.003}}}, "ground_state": {"method": "r²SCAN", "program": "dft", "energy_above_hull_meV_per_atom": null, "magnetic_order": "ferromagnetic"}, "notes_on_the_results": {"notes": ["Spin–orbit coupling is added to the collinear state by second variation. In r²SCAN the spin moments within atomic spheres are Ca −0.05, Cr 3.61 μB.", "The easy axis is c. Spins at right angles to it, along a, cost 0.390 meV per magnetic atom more, so K = 0.364 MJ/m³, to within about 0.047 from the k-points and how they are summed.", "In meV per magnetic atom, the energy along a less that along c is made of +0.391 from spin–orbit coupling in second variation with smearing, +0.022 from removing the smearing and −0.022 from the dipolar fields between the atoms (without a sample's shape). Half the change in each element's spin–orbit energy is Ca +0.010, Cr +0.108, In +0.262. That splits what two elements cause together equally between them, and would add up to the first part if second order were exact.", "Orbital moments are means over a site's atoms, projected on orthogonalised (Löwdin) atomic orbitals, in second variation, and positive where parallel to the atom's spin.", "The dipolar part is summed over the spin density of the run without spin–orbit coupling. It leaves out each atom's field on itself, taking an atom to be all the points that lie nearest to it.", "In its projected form, r²SCAN sees the spin density only along the direction that is being tested, so a tilt of the spins away from that direction has no exchange field.", "The finest k-mesh has 1,728 points. The directions' energies are summed on it by tetrahedra, which have no smearing but converge more slowly with the k-mesh. The density, the spin and orbital moments and the elements' shares have a Gaussian smearing of 0.1 eV. The PAW data and the cutoff, of 528 eV, are the defaults of the DFT code.", "The remaining notes are on the crystal's structure and ground state.", "The energy above the hull isn't given."]}, "run_times": {"this_property": ["r²SCAN single point (7 atoms, 216 k-points, spin-polarised): 12 s on 4 vCPUs (Intel Xeon).", "NumPy and SciPy, dipolar sum over the spin density: 4 s on 4 vCPUs (Intel Xeon).", "r²SCAN single point with force-theorem magnetic anisotropy, continued from the converged state (7 atoms, 216 k-points, 1,728-point k-mesh for the non-self-consistent bands, spin-polarised): 95 s on 4 vCPUs (Intel Xeon).", "Together these used 7.4 vCPU-minutes."]}}